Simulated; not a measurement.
{"material": "amorphous Zr₃₅La₁₃Te₅₂ oxide", "nominal_atomic_percent": {"La": 4.43, "O": 65.93, "Te": 17.72, "Zr": 11.93}, "how_its_cells_were_made": "The learned potential PET-MAD-S 1.6 cooled 6 melts of about 100 atoms (starting temperature 3100 to 4100 K) at 69 to 91 K/ps, with its pressure corrected to DFT's, to 45% of their starting temperature, and then to 300 K in a few ps. VASP, in r²SCAN+rVV10 without spin, then relaxed each glass's atoms and volume at 0 K. Springs kept the hot anions from pairing. So fast a quench leaves more disorder than a real glass has, and the composition may really crystallise or unmix.", "cell": "Number 1 of 6. One cell's values scatter about the glass's.", "atoms_in_the_cell": {"La": 4, "O": 66, "Te": 18, "Zr": 12}, "structure": {"method": "A learned potential's quench, last relaxed in r²SCAN+rVV10 by our DFT code.", "cubic_cell_side_angstrom": 11.431, "positions_angstrom": {"La": [[2.54, 7.2, 1.93], [6.14, 10.07, 0.69], [6.17, 6.31, 1.45], [9.64, 0.42, 0.93]], "O": [[6.41, 2.0, 3.72], [5.83, 6.79, 5.9], [0.44, 0.96, 0.5], [6.47, 9.73, 6.47], [1.01, 1.56, 5.73], [9.5, 1.94, 2.83], [1.47, 5.08, 1.73], [8.11, 7.15, 8.38], [4.59, 2.24, 1.5], [8.0, 5.23, 6.29], [7.54, 6.14, 3.64], [2.75, 5.89, 11.02], [5.56, 7.32, 8.38], [10.56, 4.42, 6.47], [10.8, 5.3, 11.2], [6.84, 11.08, 8.69], [7.49, 8.57, 10.74], [4.07, 5.34, 1.87], [10.19, 10.91, 3.85], [0.69, 9.34, 5.42], [5.19, 9.48, 9.72], [9.6, 4.74, 8.86], [1.54, 6.27, 4.31], [2.57, 1.03, 10.72], [8.01, 10.42, 2.24], [0.89, 7.53, 11.18], [1.48, 3.7, 10.56], [10.2, 2.58, 10.62], [2.65, 9.25, 3.48], [6.42, 3.97, 1.2], [0.29, 3.36, 3.72], [2.07, 0.65, 8.38], [8.97, 9.68, 8.6], [11.31, 7.21, 7.73], [11.19, 8.17, 2.87], [5.2, 0.41, 11.11], [8.99, 4.01, 1.08], [1.96, 5.55, 6.77], [9.72, 1.75, 5.77], [5.01, 1.83, 9.01], [2.97, 7.11, 8.58], [4.72, 7.58, 3.33], [0.96, 0.4, 3.06], [8.58, 7.46, 1.51], [3.17, 7.97, 5.88], [10.12, 9.5, 0.34], [4.72, 4.58, 7.92], [10.69, 0.14, 9.77], [4.33, 11.09, 7.52], [4.5, 8.07, 0.66], [3.53, 2.29, 6.69], [7.61, 3.19, 10.13], [3.96, 5.14, 5.2], [8.11, 0.09, 10.74], [10.39, 5.41, 2.79], [1.36, 9.79, 1.16], [8.54, 8.7, 4.34], [5.61, 6.24, 10.53], [8.04, 5.74, 10.74], [2.76, 9.56, 10.24], [10.35, 6.9, 5.37], [11.35, 2.42, 8.11], [2.05, 2.58, 1.77], [7.44, 1.67, 1.21], [5.13, 11.06, 2.65], [4.44, 3.63, 10.61]], "Te": [[3.74, 3.17, 8.68], [0.87, 9.4, 10.8], [11.35, 4.03, 1.96], [9.2, 4.15, 10.63], [9.75, 2.93, 7.27], [4.22, 8.89, 4.53], [6.8, 5.82, 9.1], [5.81, 0.12, 6.35], [4.72, 1.35, 3.22], [6.6, 5.31, 5.07], [8.78, 0.09, 8.98], [2.49, 0.69, 6.5], [9.22, 7.93, 11.21], [2.17, 4.64, 5.1], [2.12, 0.74, 1.31], [7.77, 3.1, 2.41], [8.33, 10.49, 4.07], [1.06, 5.58, 10.12]], "Zr": [[11.02, 1.58, 4.24], [0.6, 1.64, 9.85], [6.01, 2.34, 11.19], [4.0, 11.28, 9.57], [0.63, 9.8, 3.51], [3.17, 4.01, 0.78], [0.84, 7.46, 6.01], [6.93, 9.1, 8.45], [4.15, 7.74, 10.07], [9.69, 6.18, 7.21], [4.03, 6.4, 7.02], [9.59, 7.08, 3.41]]}}, "density": {"method": "The volume that VASP's r²SCAN+rVV10 gave after the learned potential's quench.", "known_error": "It was 4% from the measured density (root mean square) in 45 oxide glasses and dense films.", "g_per_cm3": 5.56}, "thermal_conductivity": {"method": "Calculated by the harmonic theory of Allen and Feldman, in r²SCAN+rVV10 without spin, by our plane-wave PAW DFT code. That relaxed the cell's atoms again at its volume, to 0.003 eV/Å, and found its force constants by perturbation theory, at 500 eV and Γ. They were interpolated to 4×4×4 wavevectors, with the long-ranged forces of the Born charges. A mode's diffusivity sums its couplings to the others by the heat flux, and we gave that sum's delta function a Gaussian's standard deviation of 0.98 meV, which is four spacings of the lower half of the modes. The modes have Bose–Einstein statistics, and the structure is frozen at every temperature. Anharmonicity, the long free paths of sound waves, any electrons' heat and a film's interfaces are left out.", "known_error": "It usually reads low, and it failed its check on films. For about 55 bulk oxide glasses at room temperature, it gave a median 0.8 of the measured value, and 0.65 to 1.1 for eight in ten. About a quarter of those were measured as diffusivities, which we multiplied by our own heat capacities. For 19 oxide and nitride films the median was 0.8 too, but that range was 0.5 to 1.6, and it predicted the changes between one laboratory's films no better than assuming none. In–Zn and In–Ga–Zn oxides read 0.45 to 0.75, and no oxide of Hf or Zr could be checked. Other temperatures are nearly unchecked, and the cold values can be much lower still, as Si₃N₄'s was at 100 K.", "at_300_k_w_per_m_k": 0.61, "along_x_y_and_z_at_300_k_w_per_m_k": [0.69, 0.594, 0.546], "by_temperature_w_per_m_k": {"100 K": 0.33, "150 K": 0.441, "200 K": 0.518, "250 K": 0.572, "300 K": 0.61, "400 K": 0.657, "500 K": 0.683, "600 K": 0.699}}, "dielectric_response": {"method": "Perturbation theory in r²SCAN+rVV10 by our DFT code, on a shifted 2×2×2 mesh, with the ions' part from the harmonic modes at Γ. One soft mode can dominate that part in a cell.", "known_error": "These weren't themselves checked against measurements. In 356 oxide cells both constants were a median 2% above those of a method in VASP, whose static constant erred by about 25% against measured oxides. That one was 1.6 to 1.8 times too high for five of nine films with much La or Zr, and only 0.4 to 0.6 of the four highest measured constants, those of Nb₂O₅, SrTa₂O₆, LaLuO₃ and a bismuth borate.", "electronic_dielectric_constant": 4.58, "static_dielectric_constant": 20.0, "mean_born_charges_e": {"La": 4.34, "O": -2.34, "Te": 4.08, "Zr": 5.3}}, "run_times": ["r²SCAN+rVV10 relaxation, perturbation theory with a field and Allen–Feldman sums in our DFT code (100 atoms): 771 s on 16 vCPUs (AMD EPYC)."]}